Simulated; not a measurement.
{"formula": "LiHgPO4", "space_group": "P-42_1m", "property": "spin–orbit splittings at the band edges", "method": {"name": "r²SCAN with spin–orbit coupling", "program": "dft", "known_error": "In our tests on 11 semiconductors with no atom heavier than tellurium, r²SCAN's split-off energies were typically 5% under the measured ones (in Carrier and Wei, arXiv:cond-mat/0403409), while its gaps are usually too narrow, and its spin splittings have had only one test against measurement (Sakano et al., arXiv:1205.3005)."}, "notes": ["The bands, and so the gap, were made self-consistent with spin–orbit coupling, with no atom moved.", "Coordinates of k are in the reciprocal axes of the conventional cell.", "The remaining notes are on the crystal's structure and ground state.", "The gap in r²SCAN is typically 20 to 30% too narrow, by our tests."], "structure": {"cell": {"a": 4.606, "c": 8.086}, "sites": [["Li", "2a", 0, 0, 0], ["Hg", "2c", 0, 0.5, 0.3363], ["P", "2c", 0, 0.5, 0.7621], ["O", "4e", 0.1836, 0.6836, 0.6396], ["O", "4e", 0.3072, 0.8072, 0.1287]], "relaxed_in": "r²SCAN", "starting_structure": "a measured one from the Crystallography Open Database"}, "values": {"r²SCAN_gap_without_the_coupling_eV": 2.5, "r²SCAN_gap_with_the_coupling_eV": 2.46, "valence_top_at": "near k = (0.46, 0, 0)", "conduction_bottom_at": "Γ", "valence_spin_splitting_meV": 39, "valence_spin_splitting_coefficient_α_eV_Å": 0.55, "conduction_spin_splitting_meV": 0, "conduction_spin_splitting_coefficient_α_eV_Å": "under 0.05"}, "ground_state": {"method": "r²SCAN", "program": "dft", "energy_above_hull_meV_per_atom": 0, "magnetic_order": "none"}, "notes_on_the_results": {"notes": ["Without the coupling, neither edge is a threefold level that lies clear of the other bands, so no split-off energy is given.", "Spins at the valence edge: the band's two branches lie 39 meV apart. The edge lies 0.057 Å⁻¹ from X, where time reversal makes them meet, and 19 meV higher than the band there. Near X they part by 2αk, with a linear coefficient α of 0.55 eV Å along [1 0 0] and next to nothing across it. The spins keep mostly to one axis, along [1 0 0]. Their component along it makes up 100% of their squared length, with each direction of k weighted by its splitting squared. The points that are equivalent to it, or nearly, have other axes, and over them all the share is 50%. Rashba's pattern makes up 0% of the spins' squared length, with the same weights.", "Spins at the conduction edge: the band's two branches lie within 1 meV of each other. Near Γ they have no splitting that is linear in k, or one with a coefficient under 0.05 eV Å. The fit gives about 0.025, which is too small to be resolved here."]}, "run_times": {"this_property": ["r²SCAN+SOC single point with band energies (14 atoms, 75 k-points, with a search for the band edges over many further k-points): 22 s on 16 vCPUs (AMD EPYC)."]}}